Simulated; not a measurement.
{"formula": "Mn3Al2Si3O12", "space_group": "Ia-3d", "property": "the elastic constants, and the bulk, shear and Young's moduli, in HSE06+D3", "method": {"name": "small strains in HSE06, starting from the crystal as relaxed in HSE06+D3", "program": "dft", "run_in": "HSE06+D3", "in_general": "The crystal is relaxed in HSE06, with D3 dispersion if its ground state is in HSE06+D3 or has layers, chains or molecules, and strained slightly along each independent direction, in its magnetic order. Each cell's atoms are relaxed on a coarse k-mesh, and r²SCAN's change of stress on a fine one corrects for that, except in magnetic, correlated or nearly gapless insulators. The moduli are Hill's means at 0 K. The DFT code relaxes the crystal and each strained cell's atoms, and gives the stresses. Our own scripts combine them and fit the constants."}, "caution": "Some of these results are doubtful; see the notes after them.", "values": {"bulk_modulus_in_HSE06+D3_in_GPa": null, "shear_modulus_in_HSE06+D3_in_GPa": null, "Young's_modulus_in_HSE06+D3_in_GPa": null}, "structure": {"cell": {"a": 11.52}, "sites": [["Mn", "24c", 0.125, 0, 0.25], ["Al", "16a", 0, 0, 0], ["Si", "24d", 0.375, 0, 0.25], ["O", "96h", 0.0349, 0.0486, 0.6522]], "relaxed_in": "HSE06+D3", "starting_structure": "a measured one from the Crystallography Open Database"}, "notes_on_the_results": {"notes": ["There are no reliable elastic constants in HSE06+D3. A strained cell lies 0.5 meV per atom lower than it would if its stress were linear in the strain, so the stresses give no reliable elastic constants. That can happen where a strain lets an open shell's orbitals or spins settle into another state, or where the crystal is near an instability.", "A linear fit to the stresses all the same gives, in GPa, C₁₁ = 463, C₁₂ = 239, C₄₄ = 96.7 (atoms relaxed under strains of about 1%, averaged over magnetic domains). Hill's mean of those gives a bulk modulus of 314 GPa and a shear modulus of 103 GPa. These numbers may be far off, and don't count as results."], "on_the_method": {"caveats": ["D3's coefficients change steeply with this crystal's size, which may have given it a false cell, energy, modulus or magnetic order."]}}, "run_times": {"this_calculation": ["HSE06+D3 relaxation in a fixed cell for the elastic constants, 5 runs (80 atoms, 4 k-points, spin-polarised): from 69 s (2 steps) to 4.8 min (5 steps) on 32 vCPUs, summing to 13 min."]}}